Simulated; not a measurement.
{"formula": "LaNi5", "space_group": "P6/mmm", "property": "the elastic constants, and the bulk, shear and Young's moduli", "method": {"name": "small strains, starting from the crystal as relaxed in revPBE", "program": "our DFT code", "run_in": "revPBE", "as_run": ["Our DFT code strained the relaxed crystal, in revPBE."], "in_general": "The cell is strained slightly along each independent direction, its atoms are relaxed, and the elastic constants are read from the stresses, in the ground state's own method and magnetic order. The moduli are Hill's means for a dense polycrystal at 0 K. They say how a perfect crystal gives at first, and nothing of when it yields or breaks. Our DFT code, VASP or ABINIT gives the forces and stresses, and our own scripts fit the constants to them. Outside our DFT code they also relax the atoms, and they correct VASP's stress for its cutoff."}, "notes": ["Our DFT code strained the relaxed crystal, in revPBE."], "values": {"bulk_modulus_in_GPa": 126, "shear_modulus_in_GPa": 56, "Young's_modulus_in_GPa": 146}, "structure": {"cell": {"a": 5.039, "c": 4.012}, "sites": [["La", "1a", 0, 0, 0], ["Ni", "2c", "1/3", "2/3", 0], ["Ni", "3g", 0.5, 0, 0.5]], "relaxed_in": "revPBE", "starting_structure": "a measured one from the Crystallography Open Database"}, "notes_on_the_results": {"notes": ["Elastic constants in GPa (atoms relaxed under strains of about 2%, x along a and y in the plane of a and b): C₁₁ = 189, C₁₂ = 98.8, C₁₃ = 79.7, C₃₃ = 244, C₄₄ = 59.0.", "A polycrystal, by Hill's mean: bulk modulus 126 GPa, shear modulus 55.9 GPa, Young's modulus 146 GPa, Poisson's ratio 0.31."]}, "run_times": {"this_calculation": ["Our DFT code, revPBE relaxation in a fixed cell for the elastic constants, 5 runs (6 atoms, 3,332 k-points, spin-polarised): from 20 s (1 step) to 12 min (4 steps) on 16 vCPUs (Intel Xeon), summing to 16 min."]}}